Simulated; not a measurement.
{"formula": "GdNiO2", "space_group": "C2/m", "property": "dielectric response", "method": {"name": "PBEsol+U (U = 6.2 eV on Ni) perturbation theory, at 0 K, in its magnetic order", "program": "dft", "known_error": "In our tests of PBEsol on magnetic insulators, nearly all with a U, the electronic permittivity was typically 17% above the measured one (17 crystals, whose mean errors ran from 5 to 40%), and the static one typically 15% off, mostly too high, and at worst by about 43% (19, many measured at room temperature)."}, "notes": ["The indices and the reflectance, at normal incidence, hold well below the gap and above the vibrations, and the polarisability is by Clausius and Mossotti's relation. A single permittivity is a mean over directions, and the single index and the reflectance follow from the mean electronic permittivity. The principal indices are listed lowest first, and the birefringence is their spread.", "Tensors have x along a and y in the plane of a and b, and a Born tensor is that of the atom at its site's listed position, with a row for each direction of the field.", "The listed frequencies are harmonic, at Γ and transverse, with each degenerate set given once. Stability away from Γ wasn't calculated.", "The remaining notes are on the crystal's structure and ground state.", "In our tests on oxides, the gap in r²SCAN with a U missed measured ones by 0.5 eV on average, and was about as often too wide as too narrow.", "r²SCAN+U can choose the wrong magnetic order, or give one to a crystal that really has none."], "caution": "The crystal's structure or ground state is in some doubt; see the notes after the results.", "values": {"static_permittivity": 11.7, "electronic_permittivity": 4.99, "ionic_permittivity": 6.67, "refractive_index": 2.23, "principal_refractive_indices": [2.128, 2.25, 2.32], "birefringence": 0.192, "reflectance_below_the_gap": 0.146, "electronic_polarisability_Å3_per_formula_unit": 8.63, "static_permittivity_tensor": [[13.6, 0, -0.24], [0, 13.7, 0], [-0.24, 0, 7.68]], "electronic_permittivity_tensor": [[5.06, 0, -0.05], [0, 5.38, 0], [-0.05, 0, 4.53]], "born_charges_e": [{"site": "Gd", "mean": 4.01, "tensor": [[4.46, 0, -0.09], [0, 4.47, 0], [0, 0, 3.09]]}, {"site": "Ni", "mean": 0.5, "tensor": [[0.15, 0, 0.08], [0, -0.1, 0], [0.15, 0, 1.44]]}, {"site": "O", "mean": -2.25, "tensor": [[-2.3, 0, 0], [0, -2.19, 0], [-0.07, 0, -2.27]]}], "infrared_active_frequencies_cm-1": [107, 122, 217, 288, 306, 608], "permittivity_that_each_adds": [0.46, 0.91, 0.6, 2.4, 1.86, 0.44], "other_optical_frequencies_cm-1": [353, 362, 642], "highest_polar_longitudinal_frequency_cm-1": 695}, "structure": {"cell": {"a": 6.244, "b": 3.644, "c": 5.928, "beta": 107.68}, "sites": [["Gd", "2a", 0, 0, 0], ["Ni", "2d", 0, 0.5, 0.5], ["O", "4i", 0.386, 0, 0.1801]], "relaxed_in": "r²SCAN+U (U = 2.4 eV on Ni)", "starting_structure": "a calculated one from the Alexandria database"}, "ground_state": {"method": "r²SCAN+U", "program": "dft", "energy_above_hull_meV_per_atom": 296, "magnetic_order": "antiferromagnetic"}, "notes_on_the_results": {"notes": ["Perturbation theory here doesn't take r²SCAN+U with spin, so the crystal was relaxed again in PBEsol+U, with a U of 6.2 eV on Ni. These results are for that crystal, and the structure that is given is the one from which it began. The new cell is 1.4% smaller, and its gap on the k-mesh is 2.45 eV.", "Of the 6.67 that the ions add to the mean permittivity, 2.40 comes from the vibration at 288 cm⁻¹ (kinetic energy 87% O and 10% Gd), 1.86 from that at 306 cm⁻¹ (87% O) and 0.91 from that at 122 cm⁻¹ (71% Ni and 28% Gd). The lowest vibration that adds 0.1 or more is at 107 cm⁻¹ (74% Ni and 26% Gd), and adds 0.46. The polar vibrations' mean frequency, weighted by what each adds and taken over inverse squares, is 202 cm⁻¹.", "The lowest optical vibration's kinetic energy is 74% Ni and 26% Gd, and the highest one's 100% O.", "The structure's symmetry forbids piezoelectricity.", "The remaining notes are on the crystal's structure and ground state.", "The lowest calculated mixture of competing phases rests on the fitted energy of Ni, with which that metal's compounds are usually off by 0.1 eV for each of its atoms, and seldom by over 0.3. Alloys and other metal-rich compounds of Ni are left out in r²SCAN+U, and one of them might lower the mixture.", "In rougher runs, whose k-points may differ, another magnetic order has nearly the lowest one's energy, and a gap in r²SCAN+U that is about 0.4 eV narrower."]}, "run_times": {"this_property": ["PBEsol+U single point, 4 runs (16 atoms, spin-polarised): from 13 s (24 k-points, light settings) to 27 s (40 k-points) on 4 vCPUs, summing to 78 s.", "PBEsol+U single point (16 atoms, 160 k-points, spin-polarised): 29 s on 16 vCPUs (AMD EPYC).", "PBEsol+U search for the lowest filling of the orbitals, 2 runs (16 atoms, 12 k-points, spin-polarised, light settings): 13 to 57 s each on 4 vCPUs (Intel Xeon).", "PBEsol+U relaxation (16 atoms, 40 k-points, spin-polarised, 8 steps): 68 s on 16 vCPUs (AMD EPYC).", "PBEsol+U single point with band energies, 3 runs (16 atoms, 160 k-points, spin-polarised): from 18 s (bands at 15 k-points) to 47 s (bands at 87 k-points) on 16 vCPUs, summing to 85 s.", "PBEsol+U DFPT Γ-point phonons, permittivity and Born charges with their ground state (16 atoms, 60 k-points, 840-point k-mesh for the field's response in a reduced basis, spin-polarised): 16 min on 32 vCPUs (Intel Xeon).", "Together these used 9.7 vCPU-hours."]}}